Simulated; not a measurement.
{"formula": "AgInTeS", "space_group": "Cc", "property": "second-order optical susceptibility", "method": {"name": "r²SCAN perturbation theory to third order, for the electrons at low frequency with the ions held, on the structure from r²SCAN+rVV10", "program": "The DFT code, with our own scripts for the figures over directions", "known_error": "The error of these figures isn't known, since our tests against measurement counted no such run."}, "notes": ["The response has local fields but no excitons, and keeps r²SCAN's own gap, which is about 0.7 eV on its k-mesh, though a mesh can miss the band edges.", "The values leave out spin–orbit coupling.", "The remaining notes are on the crystal's structure and ground state.", "r²SCAN+rVV10 puts Cu's and Ag's filled d levels too high, so such a compound's gap is typically 0.6 to 1.1 eV too narrow, and can close."], "caution": "Some of these results are doubtful; see the notes after them.", "structure": {"cell": {"a": 8.691, "b": 8.729, "c": 7.32, "beta": 124.99}, "sites": [["Ag", "4a", 0, 0.1568, 0], ["In", "4a", 0.0345, 0.3861, 0.5001], ["Te", "4a", 0.1433, 0.1172, 0.7469], ["S", "4a", 0.1464, 0.3856, 0.2531]], "relaxed_in": "r²SCAN+rVV10", "starting_structure": "a calculated one from the Open Quantum Materials Database"}, "values": {"powder_d_pm_per_V": null, "largest_d_with_pump_and_harmonic_polarised_alike_pm_per_V": null}, "ground_state": {"method": "r²SCAN+rVV10", "program": "dft", "energy_above_hull_meV_per_atom": 34, "magnetic_order": "none"}, "notes_on_the_results": {"notes": ["This run failed a check, so its figures are only in these notes, as calculated, and aren't given as values. In r²SCAN+rVV10 the least direct gap is only 0.65 eV, under our limit of 0.7 eV, below which a response of third order depends strongly on the gap, and may not be converged.", "d = χ⁽²⁾/2 in pm/V, with x along a, y along b and z normal to both: d₃₂ = +70.4, d₃₁ = −65.8, d₁₃ = −33.8, d₃₃ = +15.3, d₁₂ = −12.2, d₁₁ = −2.47, and symmetry gives the rest.", "Kurtz and Perry's root mean square over orientations, as for a powder, is 63.0 pm/V. With the pump and its harmonic polarised alike, d reaches 104 pm/V, at θ = 50° from z and φ = 0° from x.", "The electrons' refractive index at low frequency is 2.855 for light polarised at θ = 81° from z and φ = 180° from x; 2.860 along b; 2.911 at θ = 9° from z and φ = 0° from x (x lies along a, and z is normal to a and b). Miller's ratio, the powder's d over the cube of the mean susceptibility of 7.27, is 0.164 pm/V. The run bounds its own numerical error at 0.06 pm/V in an entry of d."]}, "run_times": {"this_property": ["r²SCAN DFPT Raman tensors and χ⁽²⁾ with their ground state (8 atoms, 4×4×4 k-mesh, 294-point k-mesh for the density and further k-points of its own for the field's response): 13 min on 16 vCPUs (AMD EPYC)."]}}